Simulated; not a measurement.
{"formula": "KYbSiS4", "space_group": "P2_1", "property": "band gap", "method": {"name": "HSE06, without phonons or spin–orbit coupling", "program": "dft", "known_error": "We have no test on such magnets, and in our tests on 44 magnetic insulators of 3d metals HSE06 missed the measured gap by 0.7 eV on average."}, "notes": ["Whether the gap is direct is judged in the zone of the magnetic cell, which is twice as large as the crystal's primitive cell and folds its bands.", "Spin–orbit coupling, which is left out, splits a partly filled f shell, and may change this gap markedly.", "The remaining notes are on the crystal's structure and ground state.", "r²SCAN binds trivalent Yb too weakly, by about 0.6 eV for each Yb atom beyond its usual error, and divalent YbCl₂ by 0.4, in our tests against measurement. It also puts Yb's filled 4f levels too high, which narrows the gap of a compound of divalent Yb or closes it.", "r²SCAN can choose the wrong magnetic order, or give one to a crystal that really has none."], "caution": "The crystal's structure or ground state is in some doubt; see the notes after the results.", "structure": {"cell": {"a": 6.398, "b": 6.619, "c": 8.54, "beta": 107.35}, "sites": [["K", "2a", 0.2347, 0, 0.4359], ["Yb", "2a", 0.2658, 0.97, 0.947], ["Si", "2a", 0.2797, 0.5182, 0.1737], ["S", "2a", 0.0735, 0.5758, 0.9329], ["S", "2a", 0.0827, 0.5195, 0.3313], ["S", "2a", 0.4779, 0.2479, 0.7804], ["S", "2a", 0.4717, 0.2515, 0.1973]], "relaxed_in": "r²SCAN", "starting_structure": "a measured one from the Crystallography Open Database"}, "values": {"band_gap_eV": 2.02, "gap_type": "indirect, but nearly direct", "least_direct_gap_eV": 2.03, "band_gap_with_spin_orbit_eV": null, "sizes_of_the_largest_moments_within_atomic_spheres_μB": {"Yb": 0.96}}, "measured": ["Measured on KYbSiS4 (monoclinic): band gap 2.34 eV (single crystal)."], "ground_state": {"method": "r²SCAN", "program": "dft", "energy_above_hull_meV_per_atom": 0, "band_gap_eV": 0.26, "band_gap_with_spin_orbit_eV": 0.26, "magnetic_order": "antiferromagnetic"}, "notes_on_the_results": {"notes": ["HSE06 with spin–orbit coupling isn't set up here for magnets. The change that the coupling makes in r²SCAN would leave a gap of 2.02 eV, but what it does to this partly filled shell there needn't hold in HSE06.", "The remaining notes are on the crystal's structure and ground state.", "Learned potentials relaxed some other structures of this formula and put them higher, and DFT didn't calculate them, so one may still be lower."]}, "run_times": {"this_property": ["HSE06 single point with band energies, 3 runs (28 atoms, 12 k-points, spin-polarised): from 23 min (bands at 15 k-points) to 54 min (bands at 5 k-points) on 32 vCPUs (AMD EPYC), summing to 2.0 h."]}}